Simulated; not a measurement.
{"formula": "Co4Ir5", "space_group": "Immm", "property": "magnetocrystalline anisotropy and orbital moments", "method": {"name": "r²SCAN with spin–orbit coupling, in the projected form, by second variation, summed by tetrahedra, without the spins' canting", "program": "dft", "known_error": "On 20 ferromagnetic metals in our tests, given their measured structures and orders, it had the measured easy direction for 16 and the anisotropy constant within a factor of two for 10, but another order can reverse its sign. r²SCAN has no unique form for spins that can tilt. On 60 random magnets with small cells, in the DFT code but with smearing, older PAW data and coarser k-meshes, the spin–orbit part in its multicollinear form, which we trust less, differed from the projected form's by a median of 21%, and had the other sign for 6."}, "notes": ["With so heavy an element, second variation can be a third off a self-consistent result.", "The anisotropy is for 0 K, and includes the dipolar energy. We haven't tested the orbital moments against measurements.", "An element's sites are numbered as they come in the structure.", "The remaining notes are on the crystal's structure and ground state.", "r²SCAN puts the magnetic metals Cr, Fe and Co too low in energy beside many of their compounds, so one that has been made can seem unstable, most of all where that element is among its competing phases.", "r²SCAN can give a metal moments that are too large, or that the real one lacks, and can choose the wrong order."], "structure": {"cell": {"a": 2.665, "b": 7.925, "c": 10.971}, "sites": [["Co", "8l", 0, 0.3357, 0.334], ["Ir", "2a", 0, 0, 0], ["Ir", "4g", 0, 0.3286, 0], ["Ir", "4i", 0, 0, 0.3275]], "relaxed_in": "r²SCAN", "starting_structure": "a calculated one from the Alexandria database"}, "values": {"anisotropy_constant_MJ_per_m3": 1.14, "anisotropy_energy_meV_per_magnetic_atom": 0.21, "easy_axis": "c", "hard_axis": "a", "direction_is_clear_of_the_k_point_error": true, "orbital_moments_μB": {"spins along c": {"Co": 0.087, "Ir3": 0.038}, "spins along b": {"Co": 0.069, "Ir3": 0.025}}}, "ground_state": {"method": "r²SCAN", "program": "dft", "energy_above_hull_meV_per_atom": 71, "magnetic_order": "antiferromagnetic"}, "notes_on_the_results": {"notes": ["In the calculated order, spins are parallel out to 2.66 Å, and opposed in all of the Co–Co pairs at 3.64 Å and in none at 3.73 Å. The real crystal's pattern can be another.", "Spin–orbit coupling is added to the collinear state by second variation. In r²SCAN the spin moments within atomic spheres are Co ±1.91, Ir3 ±0.39 μB. The magnetic atoms are taken to be those of Co.", "The easiest direction is c. Spins along b cost 0.206 meV per magnetic atom more, and along a, the hardest, 0.930. The barrier between the first two is K = 1.14 MJ/m³, to within about 0.16 from the k-points and how they are summed.", "In meV per magnetic atom, the energy along b less that along c is made of +0.325 from spin–orbit coupling in second variation with smearing, −0.060 from removing the smearing and −0.060 from the dipolar fields between the atoms (without a sample's shape). Half the change in each element's spin–orbit energy is Co +0.075, Ir +0.261. That splits what two elements cause together equally between them, and would add up to the first part if second order were exact.", "Orbital moments are means over a site's atoms, projected on orthogonalised (Löwdin) atomic orbitals, in second variation, and positive where parallel to the atom's spin.", "The dipolar part is summed over the spin density of the run without spin–orbit coupling. It leaves out each atom's field on itself, taking an atom to be all the points that lie nearest to it.", "In its projected form, r²SCAN sees the spin density only along the direction that is being tested, so a tilt of the spins away from that direction has no exchange field. Symmetry lets the spins cant when they lie along some of these directions. The projected form leaves out the energy of that canting, which can exceed the whole anisotropy, and reverse its sign.", "The finest k-mesh has 5,184 points. The directions' energies are summed on it by tetrahedra, which have no smearing but converge more slowly with the k-mesh. The density, the spin and orbital moments and the elements' shares have a Gaussian smearing of 0.1 eV. The PAW data and the cutoff, of 627 eV, are the defaults of the DFT code."]}, "run_times": {"this_property": ["r²SCAN single point (18 atoms, 192 k-points, spin-polarised): 50 s on 8 vCPUs (Intel Xeon).", "NumPy and SciPy, dipolar sum over the spin density: 8 s on 8 vCPUs (Intel Xeon).", "r²SCAN single point with force-theorem magnetic anisotropy, continued from the converged state, 3 runs (18 atoms, 192 k-points, spin-polarised): from 2.3 min to 19 min (5,184-point k-mesh for the non-self-consistent bands) on 8 vCPUs (Intel Xeon), summing to 29 min.", "Together these used 4.1 vCPU-hours."]}}